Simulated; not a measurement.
{"formula": "ThRhSn", "space_group": "P-62m", "property": "plasma frequency and Fermi velocity", "method": {"name": "r²SCAN", "program": "The DFT code and BoltzTraP2 26.3.1", "known_error": "In our tests on 28 metals, its plasma frequencies missed the measured ones by 13% in the median and were mostly too high, most of all in the magnets Fe and FeSn, at 1.7 and 2.6 times the measured."}, "notes": ["BoltzTraP2 interpolated the bands from 108 irreducible k-points. The sums over the Fermi surface are at 300 K, without spin–orbit coupling. The plasma frequency is Drude's, unscreened. All electrons are taken to have one mean free path λ, which isn't calculated. Correlations that make electrons heavier are left out."], "values": {"plasma_frequency_eV": 2.15, "rms_fermi_velocity_1e5_m_per_s": 4.22, "resistivity_times_mean_free_path_1e-16_ohm_m2": 48.3, "lowest_plasma_frequency_eV": 1.64, "highest_plasma_frequency_eV": 2.91, "resistivity_times_mean_free_path_along_best_axis_1e-16_ohm_m2": 26.5, "resistivity_times_mean_free_path_along_worst_axis_1e-16_ohm_m2": 82.3}, "structure": {"cell": {"a": 7.548, "c": 4.117}, "sites": [["Th", "3f", 0.4134, 0, 0], ["Rh", "1a", 0, 0, 0], ["Rh", "2d", "1/3", "2/3", 0.5], ["Sn", "3g", 0.7507, 0, 0.5]], "relaxed_in": "r²SCAN", "starting_structure": "a calculated one from the Materials Project"}, "ground_state": {"method": "r²SCAN", "program": "dft", "energy_above_hull_meV_per_atom": 0, "magnetic_order": "none"}, "notes_on_the_results": {"notes": ["The plasma frequency is 1.64 eV in the ab plane and 2.91 along c, with a root mean square of 2.15. On their own k-mesh, these sums have 0.22 states per eV and atom at the Fermi level.", "The resistivity times λ is 82.3 × 10⁻¹⁶ Ω m² in the ab plane and 26.5 along c, with a harmonic mean of 48.3."]}, "run_times": {"this_property": ["r²SCAN single point with band energies (9 atoms, 270 k-points, bands at 42 k-points): 27 s on 4 vCPUs (AMD EPYC).", "r²SCAN single point with band energies, 2 runs (9 atoms, 270 k-points): 14 s (bands at 108 k-points) and 28 s (bands at 320 k-points) on 16 vCPUs (AMD EPYC).", "BoltzTraP2, band interpolation and Boltzmann transport, 2 runs (9 atoms, 5 bands): 4 s (42 irreducible k-points) and 4 s (108 irreducible k-points) on 4 vCPUs (AMD EPYC).", "Together these used 14 vCPU-minutes."]}}